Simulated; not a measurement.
{"formula": "CsSr2Cr2F11", "space_group": "I4/mmm", "property": "band gap", "method": {"name": "HSE06, without phonons or spin–orbit coupling", "program": "dft", "known_error": "In our tests on 44 magnetic insulators of 3d metals, HSE06 missed the measured gap, mostly an edge of absorption, by 0.7 eV on average, and was usually too wide."}, "notes": ["Excitations within a partly filled d shell can absorb light far below this gap.", "Coordinates of k are in the reciprocal axes of the conventional cell.", "The remaining notes are on the crystal's structure and ground state.", "r²SCAN+U can choose the wrong magnetic order, or give one to a crystal that really has none."], "values": {"band_gap_eV": 5.95, "gap_type": "indirect, but nearly direct", "valence_top_at": "zone-boundary point k = (0.5, 0.5, 0.5)", "conduction_bottom_at": "zone-boundary point k = (0, 0, 1)", "least_direct_gap_eV": 5.98, "least_direct_gap_at": "zone-boundary point k = (0, 0, 1)", "sizes_of_the_largest_moments_within_atomic_spheres_μB": {"Cr": 2.39}}, "structure": {"cell": {"a": 5.815, "c": 14.97}, "sites": [["Cs", "2a", 0, 0, 0], ["Sr", "4d", 0, 0.5, 0.25], ["Cr", "4e", 0, 0, 0.3706], ["F", "2b", 0, 0, 0.5], ["F", "4e", 0, 0, 0.2452], ["F", "16m", 0.2306, 0.2306, 0.3596]], "relaxed_in": "r²SCAN+U (U = 1 eV on Cr)", "starting_structure": "a calculated one, made by putting other elements into a structure from the Materials Project or the Crystallography Open Database and relaxing it with the learned potential PET-OMat"}, "ground_state": {"method": "r²SCAN+U", "program": "dft", "energy_above_hull_meV_per_atom": 2, "band_gap_eV": 4.17, "magnetic_order": "antiferromagnetic"}, "run_times": {"this_property": ["HSE06 single point with band energies (16 atoms, 32 k-points, bands at 4 k-points, spin-polarised): 36 s on 16 vCPUs (AMD EPYC)."]}}